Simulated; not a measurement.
{"formula": "SiNCl", "space_group": "Pca2_1", "property": "refractive index and optical absorption", "method": {"name": "r²SCAN+rVV10 by independent particles, moved to HSE06's gap, without excitons, local fields, phonons or spin–orbit coupling", "program": "dft", "known_error": "In our tests on 54 crystals with direct gaps over 1.2 eV, it missed the refractive index measured below the gap by 3% on average, while Abbe numbers were about a quarter too high, and absorption near the edge was often only half the measured."}, "notes": ["Local fields would lower the index and the absorption most for light polarised perpendicular to its layers. In our tests on four layered semiconductors, that index less the one within the layers was 0.2 to 0.6 too high, so a large birefringence may be half the real one, and a small one many times too small or of the wrong sign.", "The onsets rest on HSE06's gap, which is too narrow in such halides, and leave out excitons, which lower a real edge and so take back part of that error. In our tests on five, that gap lay from 1.5 eV under the measured edge of absorption to 0.3 above it.", "The remaining notes are on the crystal's structure and ground state.", "The gap in r²SCAN+rVV10 is typically 20 to 30% too narrow, by our tests."], "structure": {"cell": {"a": 5.461, "b": 7.861, "c": 4.856}, "sites": [["Si", "4a", 0.0957, 0.0847, 0], ["N", "4a", 0.1263, 0.04, 0.3456], ["Cl", "4a", 0.007, 0.3328, 0.9377]], "relaxed_in": "r²SCAN+rVV10", "starting_structure": "a calculated one from the Alexandria database"}, "values": {"refractive_index_at_long_wavelengths": 1.77, "electronic_permittivity": 3.12, "refractive_index_at_589_nm": 1.79, "refractive_index_at_589_nm_by_polarisation": {"along a": 1.75, "along b": 1.85, "along c": 1.76}, "birefringence_at_long_wavelengths": 0.087, "birefringence_at_589_nm": 0.092, "abbe_number": 54, "onset_of_direct_absorption_at_1_per_μm_eV": 7.31, "onset_above_band_gap_eV": 0.34, "onset_of_direct_absorption_at_10_per_μm_eV": 7.54, "direct_absorption_at_589_nm_per_μm": 0, "efficiency_of_an_ideal_solar_cell_0.5_μm_thick_by_direct_absorption_percent": 0.0}, "ground_state": {"method": "r²SCAN+rVV10", "program": "dft", "energy_above_hull_meV_per_atom": 0, "magnetic_order": "none"}, "notes_on_the_results": {"notes": ["Every transition is moved up by 0.93 eV, which makes the least direct gap 7.07 eV, as in HSE06. The band gap in HSE06 is 6.97 eV, and without phonons nothing is absorbed between the two.", "The transition across r²SCAN+rVV10's least direct gap, at Γ, is weak: its Kane energy 2|p|²/m is 0.04 eV, as a mean over polarisations (0.00 along a, 0.00 along b and 0.13 along c). The first transition at that point whose mean Kane energy is 1 eV or more lies 0.79 eV higher.", "Some polarisation reaches 1 per μm at 7.29 eV, and at 7.46 eV all of them do, a spread of 0.17 eV. By axis, it is first reached at 7.46 eV along a, 7.29 eV along b and 7.43 eV along c.", "Up to 14 eV, the mean ε₂, smoothed by 0.1 eV, has peaks of 4.7 at 9.5 eV and 6.4 at 11.4 eV."]}, "run_times": {"this_property": ["HSE06 single point with band energies (12 atoms, 24 k-points, bands at 5 k-points): 16 s on 16 vCPUs (Intel Xeon).", "r²SCAN+rVV10 single point with independent-particle optics (12 atoms, 90 k-points, 78 bands, k·p interpolation between the k-points): 62 s on 4 vCPUs (Intel Xeon).", "r²SCAN+rVV10 single point with independent-particle optics (12 atoms, 90 k-points, 1 k-point for the optics, 29 empty bands): 27 s on 4 vCPUs (Intel Xeon).", "Together these used 10 vCPU-minutes."]}}